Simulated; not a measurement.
{"formula": "AgCr2S4", "space_group": "Fd-3m", "property": "relaxed structure and formation energy", "method": {"name": "r²SCAN", "program": "dft", "known_error": "On magnetic metals in our tests, it missed measured formation enthalpies by 0.08 eV per atom and volumes by 2% on average. Its competing phases and elements may have used any of our builds. Put on one zero, their energies agreed within 0.13 meV per atom in nine of ten, but about one magnetic run in fifty ended in another state."}, "notes": ["A learned potential took the relaxation's first steps, and DFT finished it. No distortion of lower symmetry was looked for, except any that an order of spins or orbitals brings, so the crystal may be unstable against one.", "The hull is built from a list of measured and predicted phases of these elements, in the same method. Most of those were relaxed by a learned potential and then loosely by DFT, which in a few left the potential's cell as it was.", "In our tests the cohesive energies of 22 transition metals missed by 0.4 eV per atom on average, and a compound carries its elements' errors in proportion.", "The states at the Fermi level are averaged over about 0.1 eV.", "The formation energy is relative to fcc Ag, antiferromagnetic bcc Cr and orthorhombic S₈.", "The relaxed crystal is itself among the listed phases, one from the Materials Project.", "Without a U, r²SCAN can turn an insulating sulfide or selenide with moments into a metal, as r²SCAN did GaV₄S₈ in our tests, though most such metals had no gap in HSE06 either.", "r²SCAN can give a metal moments that are too large, or that the real one lacks, and can choose the wrong order."], "structure": {"origin_choice": 2, "cell": {"a": 10.142}, "sites": [["Ag", "8a", 0.125, 0.125, 0.125], ["Cr", "16d", 0.5, 0.5, 0.5], ["S", "32e", 0.2641, 0.2641, 0.2641]], "relaxed_in": "r²SCAN", "before_relaxation": {"source": "a calculated one from the Materials Project", "space_group": "Fd-3m", "origin_choice": 2, "cell": {"a": 10.139}, "sites": [["Ag", "8a", 0.125, 0.125, 0.125], ["Cr", "16d", 0.5, 0.5, 0.5], ["S", "32e", 0.264, 0.264, 0.264]]}}, "values": {"formation_energy_eV_per_atom": -0.793, "energy_above_hull_meV_per_atom": 5, "cohesive_energy_eV_per_atom": 3.89, "band_gap_eV": 0.0, "states_at_fermi_level_per_eV_per_atom": 0.37, "unenhanced_sommerfeld_coefficient_mJ_per_K2_per_mol_of_atoms": 0.88, "density_g_per_cm3": 4.33, "volume_Å3_per_atom": 18.63, "magnetic_order": "ferromagnetic", "kind_of_order_is_decided_in_this_method": true, "net_moment_μB_per_formula_unit": 5.12, "dimensions_of_bonding": 3, "is_polar": false, "nearest_neighbours_Å": {"Cr–S": 2.4, "Ag–S": 2.44}, "neighbours": {"Ag": "4 S at 2.44 Å [AgS₄ tetrahedron]", "Cr": "6 S at 2.40 Å [CrS₆ octahedron, angles 83 to 97°]", "S": "3 Cr at 2.40 Å and 1 Ag at 2.44 Å"}, "shortest_distances_of_other_pairs_Å": {"Cr–Cr": 3.59}, "lowest_mixture_of_other_formulas": [{"formula": "AgCrS2", "space_group": "R-3m", "share_of_atoms": 0.571, "formation_energy_eV_per_atom": -0.744, "structure_is_by_analogy": true}, {"formula": "Cr2S3", "space_group": "R-3", "share_of_atoms": 0.357, "formation_energy_eV_per_atom": -1.044, "structure_is_from": "the Materials Project"}, {"formula": "S", "share_of_atoms": 0.071}], "energy_above_that_mixture_meV_per_atom": 5}, "notes_on_the_results": {"notes": ["Through its 4 S, Ag shares corners with 12 Cr. Through its 6 S, Cr shares edges with 6 Cr, and corners with 6 Ag.", "The AgCrS₂ in the mixture lies 14 meV per atom below a measured form, which is in space group R3m (COD 1534298).", "Learned potentials relaxed some other structures of this formula and put them higher, and DFT didn't calculate them, so one may still be lower. The nearest is in space group P2/m, and is estimated to lie about 50 meV per atom higher."]}, "run_times": {"relaxation_and_ground_state": ["r²SCAN single point, 6 runs (14 atoms): from 8 s (4×4×4 k-mesh, spin-polarised) to 19 s (7×7×7 k-mesh, spin-polarised) on 4 vCPUs (AMD EPYC), summing to 73 s.", "r²SCAN single point, 4 runs (28 atoms, spin-polarised): from 18 s (64 k-points, light settings) to 31 s (196 k-points) on 16 vCPUs (AMD EPYC), summing to 94 s.", "r²SCAN relaxation, 2 runs (spin-polarised): 6 s (14 atoms, 6×6×6 k-mesh, 5 steps) and 75 s (28 atoms, 108 k-points, 6 steps) on 16 vCPUs (AMD EPYC).", "r²SCAN single point with band energies (14 atoms, 7×7×7 k-mesh, bands at 47 k-points, spin-polarised): 11 s on 16 vCPUs (AMD EPYC).", "r²SCAN single point with band energies (14 atoms, 7×7×7 k-mesh, bands at 2 k-points, spin-polarised): 19 s on 4 vCPUs (AMD EPYC).", "Together these used 56 vCPU-minutes."]}}